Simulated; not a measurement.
{"formula": "K2NdYS4", "space_group": "P2/m", "property": "effective masses", "method": {"name": "r²SCAN+rVV10 without spin–orbit coupling or phonons, as the bare bands' conductivity masses, averaged over each edge's carriers at 300 K", "program": "Our DFT code and BoltzTraP2 26.3.1", "known_error": "We have no test with 4f electrons in the core, and in our tests against HSE06 with spin–orbit coupling, r²SCAN's mean masses were 8% off for the electrons of 12 semiconductors and 13% off for the holes of nine, which were mostly too light."}, "notes": ["A carrier's mass is the harmonic mean over directions.", "The distance to the next band is the least at one k-point, among the states within 0.1 eV of the edge.", "Real 4f levels, which are left out, can lie within the gap, and then take the place of a band edge.", "Coordinates of k are in the reciprocal axes of the conventional cell.", "The remaining notes are on the crystal's structure and ground state.", "Nd is calculated as trivalent, with its 4f electrons held in the core, so their moment and levels are left out. Its PAW file is pslibrary's, regenerated with an added f projector that was set by agreement with VASP.", "The gap in r²SCAN+rVV10 is usually too narrow, but the 4f levels that are left out, above all Pr's and Tb's, can really lie inside a wide gap, and make the real one narrower still."], "values": {"electron_mass_mₑ": 0.6, "electron_masses_by_direction_mₑ": {"along b": 0.52, "at 2° from a": 0.57, "at 2° from the normal to the ab plane": 0.78}, "electron_density_of_states_mass_mₑ": 1.1, "effective_density_of_conduction_states_at_300_K_per_cm3": 2.9e+19, "conduction_bottom_at": "zone-boundary point k = (0.5, 0.5, −0.5)", "distance_to_the_next_conduction_band_eV": 0.02, "hole_mass_mₑ": 0.9, "hole_masses_by_direction_mₑ": {"along b": 0.66, "along a": 0.66, "normal to the ab plane": 3.4}, "hole_density_of_states_mass_mₑ": 1.7, "effective_density_of_valence_states_at_300_K_per_cm3": 5.4e+19, "valence_top_at": "Γ", "distance_to_the_next_valence_band_eV": 0.0}, "structure": {"cell": {"a": 7.102, "b": 4.099, "c": 7.654, "beta": 108}, "sites": [["K", "1a", 0, 0, 0], ["K", "1e", 0.5, 0.5, 0], ["Nd", "1f", 0, 0.5, 0.5], ["Y", "1g", 0.5, 0, 0.5], ["S", "2m", 0.2441, 0, 0.7093], ["S", "2n", 0.272, 0.5, 0.2941]], "relaxed_in": "r²SCAN+rVV10", "starting_structure": "a calculated one from the Alexandria database"}, "ground_state": {"method": "r²SCAN+rVV10", "program": "our DFT code", "energy_above_hull_meV_per_atom": 5, "magnetic_order_without_4f_moments": "none"}, "notes_on_the_results": {"notes": ["The conduction band comes within 0.02 eV of its bottom at Γ too.", "Two bands meet at the valence top, to within 5 meV."]}, "run_times": {"this_property": ["Our DFT code, r²SCAN+rVV10 single point with band energies (8 atoms, 48 k-points, bands at 75 k-points): 18 s on 4 vCPUs (Intel Xeon).", "Our DFT code, r²SCAN+rVV10 single point with band energies, 4 runs (8 atoms, 48 k-points): from 8 s (bands at 320 k-points) to 14 s (bands at 256 k-points) on 16 vCPUs (Intel Xeon), summing to 43 s.", "BoltzTraP2, band interpolation and Boltzmann transport (8 atoms, 5 bands, 580 irreducible k-points): 8 s on 4 vCPUs (AMD EPYC).", "Together these used 13 vCPU-minutes."]}}